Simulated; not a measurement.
{"formula": "CsEuMgTe3", "space_group": "Cmcm", "property": "relaxed structure and formation energy", "method": {"name": "r²SCAN+rVV10", "program": "dft"}, "notes": ["A learned potential took the relaxation's first steps, and DFT finished it. No distortion of lower symmetry was looked for, except any that an order of spins or orbitals brings, so the crystal may be unstable against one.", "The values with spin–orbit coupling rest on a further run, with no atom moved and the spins started along c. All the others leave it out.", "The hull is built from a list of measured and predicted phases of these elements, in the same method. Most of those were relaxed by a learned potential and then loosely by DFT, which in a few left the potential's cell as it was.", "The states at the Fermi level are averaged over about 0.1 eV.", "A label such as Te1 counts that element's sites, in the structure's order.", "Our list of phases has no other structure of this formula, so none was compared.", "r²SCAN puts Eu's filled 4f levels too high, which narrows the gap of a compound of divalent Eu or closes it, and its volume can be 5% too small."], "caution": "Some of these results are doubtful; see the notes after them.", "values": {"formation_energy_eV_per_atom": -1.347, "energy_above_hull_meV_per_atom": 59, "cohesive_energy_eV_per_atom": 3.43, "band_gap_eV": 0.0, "states_at_fermi_level_per_eV_per_atom": 0.46, "unenhanced_sommerfeld_coefficient_mJ_per_K2_per_mol_of_atoms": 1.09, "density_g_per_cm3": 4.97, "volume_Å3_per_atom": 38.54, "magnetic_order": "antiferromagnetic", "kind_of_order_is_decided_in_this_method": false, "net_moment_μB_per_formula_unit": 0.0, "formation_energy_with_spin_orbit_eV_per_atom": -1.354, "band_gap_with_spin_orbit_eV": 0.0, "states_at_fermi_level_with_spin_orbit_per_eV_per_atom": 0.55, "dimensions_of_bonding": 3, "is_polar": false, "nearest_neighbours_Å": {"Mg–Te": 2.77, "Eu–Te": 3.18, "Cs–Te": 3.8}, "neighbours": {"Cs": "8 Te (2 at 3.80, 4 at 3.95 and 2 at 4.17 Å)", "Eu": "6 Te (4 at 3.18 and 2 at 3.19 Å) [EuTe₆ octahedron, angles 87 to 93°]", "Mg": "4 Te (2 at 2.77 and 2 at 2.82 Å) [MgTe₄ tetrahedron, angles 107 to 117°]", "Te1": "2 Mg at 2.82 Å (110° apart), 2 Eu at 3.19 Å and 2 Cs at 3.80 Å", "Te2": "1 Mg at 2.77 Å, 2 Eu at 3.18 Å and 3 Cs (2 at 3.95 and 1 at 4.17 Å)"}, "shortest_distances_of_other_pairs_Å": {"Eu–Mg": 3.87}, "lowest_mixture_of_other_formulas": [{"formula": "Cs2Mg3Te4", "space_group": "Ibam", "share_of_atoms": 0.5, "formation_energy_eV_per_atom": -1.228, "structure_is_from": "OQMD"}, {"formula": "CsEu3Te4", "space_group": "P6_3/mmc", "share_of_atoms": 0.346, "formation_energy_eV_per_atom": -1.773, "structure_is_by_analogy": true}, {"formula": "EuTe2", "space_group": "P4/nmm", "share_of_atoms": 0.111, "formation_energy_eV_per_atom": -1.341, "structure_is_by_analogy": true}, {"formula": "Cs2Te5", "space_group": "Cmcm", "share_of_atoms": 0.043, "formation_energy_eV_per_atom": -0.686, "structure_is_from": "the Materials Project"}], "energy_above_that_mixture_meV_per_atom": 59}, "structure": {"cell": {"a": 4.626, "b": 16.459, "c": 12.15}, "sites": [["Cs", "4c", 0, 0.2574, 0.25], ["Eu", "4a", 0, 0, 0], ["Mg", "4c", 0, 0.5387, 0.25], ["Te", "4c", 0, 0.9407, 0.25], ["Te", "8f", 0, 0.3736, 0.5549]], "relaxed_in": "r²SCAN+rVV10", "before_relaxation": {"source": "a calculated one, made by putting other elements into a structure from the Materials Project or the Crystallography Open Database and relaxing it with the learned potential PET-OMat", "space_group": "Cmcm", "cell": {"a": 4.725, "b": 16.979, "c": 12.251}, "sites": [["Cs", "4c", 0, 0.2558, 0.25], ["Eu", "4a", 0, 0, 0], ["Mg", "4c", 0, 0.5331, 0.25], ["Te", "4c", 0, 0.9386, 0.25], ["Te", "8f", 0, 0.3791, 0.5571]]}}, "notes_on_the_results": {"notes": ["Through its 6 Te, Eu shares edges with 2 Eu and 4 Mg, and corners with 2 Eu (Eu–Te–Eu 144°). Through its 4 Te, Mg shares edges with 4 Eu, and corners with 2 Mg (Mg–Te–Mg 110°). That count leaves out Cs.", "The formation energy is relative to bcc Cs, distorted bcc Eu (antiferromagnetic in r²SCAN+rVV10), hcp Mg and trigonal Te.", "The magnetic order is undecided, since the lowest states are too close to rank with confidence.", "r²SCAN+rVV10 can choose the wrong magnetic order in a metal."], "on_the_method": {"known_error": "On compounds with a large volume per atom in our tests, it missed measured formation enthalpies by 0.06 eV per atom and volumes by 1.7% on average. Its competing phases and elements may have used any of our builds. Put on one zero, their energies agreed within 0.13 meV per atom in nine of ten, but about one magnetic run in fifty ended in another state."}}, "run_times": {"relaxation_and_ground_state": ["r²SCAN+rVV10 single point (12 atoms, 24 k-points, spin-polarised): 25 s on 4 vCPUs (AMD EPYC).", "r²SCAN+rVV10 single point, 11 runs (spin-polarised, light settings): from 14 s (12 atoms, 96 k-points) to 69 s (48 atoms, 36 k-points) on 16 vCPUs (AMD EPYC), summing to 5.1 min.", "r²SCAN+rVV10 relaxation, 4 runs (spin-polarised): from 24 s (12 atoms, 180 k-points, 2 steps) to 60 s (24 atoms, 96 k-points, 2 steps) on 16 vCPUs (AMD EPYC), summing to 2.5 min.", "r²SCAN+rVV10 single point with band energies (24 atoms, 96 k-points, bands at 74 k-points, spin-polarised): 2.6 min on 16 vCPUs (AMD EPYC).", "r²SCAN+rVV10 single point with density of states (24 atoms, 24 k-points, 192-point k-mesh for the density of states, spin-polarised): 64 s on 16 vCPUs (AMD EPYC).", "r²SCAN+rVV10+SOC single point with density of states (24 atoms, 24 k-points, 192-point k-mesh for the density of states): 2.7 min on 16 vCPUs (AMD EPYC).", "Together these used 3.8 vCPU-hours."]}}